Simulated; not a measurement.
{"formula": "V6C5", "space_group": "P3_112", "property": "electron–phonon coupling and superconductivity", "method": {"name": "Harmonic phonons and their coupling to the electrons by linear response in PBEsol, without spin–orbit coupling, and then the isotropic Eliashberg equations, with an assumed μ* of 0.13, the conventional value (arXiv:cond-mat/9604124), which we take at the phonons' root mean square energy", "program": "dft", "known_error": "In our tests on 33 superconductors, which were without spin–orbit coupling, it missed the measured transition temperatures by a factor of about two on average, and 19 values of λ that are inferred from experiment by a factor of 1.4."}, "notes": ["The mesh of phonons stands for a supercell 14 Å wide. The electrons' smearing of 0.4 eV, with which the phonons were calculated, can hide a weak charge-density wave. For the sums over the Fermi surface, the phonons and their coupling were interpolated onto a much denser mesh.", "In our test, V and two compounds of Ni got three to five times their measured transitions, and other crystals that are rich in V, Cr or Ni may too.", "A transition temperature of zero means that none was found down to 0.1 K.", "Our own script gets the gap at 0 K, which is Δ and not 2Δ, from the isotropic transition by Mitrović's fit, the coherence length from that gap, and the penetration depth from λ and the plasma energy, as means over directions for a crystal without defects.", "It's in PBEsol since the DFT code's linear response in r²SCAN, as we've set it up, could have outlasted the time that we give a run."], "caution": "Some of these results are doubtful; see the notes after them.", "values": {"electron_phonon_coupling_lambda": 0.34, "lambda_by_the_element_that_moves": {"V": 0.24, "C": 0.09}, "three_lowest_branches_share_of_lambda_percent": 4, "most_strongly_coupled_share_of_the_zone_that_gives_half_of_lambda_percent": 49, "superconducting_temperature_K": 0.16, "superconducting_temperature_at_other_mu_star_K": {"0.10": 0.59, "0.16": 0}, "superconducting_temperature_anisotropic_K": 0.19, "superconducting_temperature_by_mcmillans_formula_K": 0.18, "superconducting_temperature_by_allen_and_dynes_formula_K": 0.18, "superconducting_gap_meV": 0.024, "london_penetration_depth_nm": 100, "coherence_length_nm": 1200, "sommerfeld_coefficient_with_phonon_enhancement_mJ_per_K2_per_mol_of_formula_units": 18, "states_of_both_spins_at_fermi_level_per_eV_per_atom": 0.53, "plasma_energy_eV": 2.2, "root_mean_square_fermi_speed_1e6_m_per_s": 0.18, "coupling_weighted_logarithmic_mean_phonon_energy_meV": 42, "coupling_weighted_root_mean_square_phonon_energy_meV": 52, "lambda_times_mean_square_phonon_energy_meV2": 910, "phonon_energy_below_which_half_of_lambda_lies_meV": 38, "highest_phonon_energy_meV": 100}, "structure": {"cell": {"a": 5.083, "c": 14.3}, "sites": [["V", "6c", 0.1357, 0.2475, 0.4094], ["V", "6c", 0.1109, 0.5844, 0.2509], ["V", "6c", 0.4719, 0.2223, 0.2518], ["C", "3a", 0.1078, 0.8922, "1/3"], ["C", "3a", 0.4439, 0.5561, "1/3"], ["C", "3a", 0.7798, 0.2202, "1/3"], ["C", "3b", 0.4461, 0.5539, "5/6"], ["C", "3b", 0.7798, 0.2202, "5/6"]], "relaxed_in": "r²SCAN", "starting_structure": "a measured one from the Crystallography Open Database"}, "ground_state": {"method": "r²SCAN", "program": "dft", "energy_above_hull_meV_per_atom": 0, "magnetic_order": "none"}, "notes_on_the_results": {"notes": ["The values aren't for the structure given, but for the one to which it relaxes again in PBEsol, where its volume is 2.1% smaller.", "The anisotropic transition temperature is from equations that let the gap vary over the Fermi surface, and follow the density of states away from the Fermi level. At a quarter of that temperature, the middle 90% of the states at the Fermi level have gaps of 0.022 to 0.035 meV, a spread of 45% of their mean. With a transition under 1 K, that spread is unsure, and isn't among the values.", "With an eighth of the points on the mesh for the Fermi surface, λ comes out 1% lower, and the transition within 0.1 K. The full mesh's density of states is within 3% of the converged one. The phonons' own mesh wasn't refined. The phonons were calculated directly at none of the wavevectors that would double the primitive cell, so an instability there could be missed.", "The remaining notes are on the crystal's structure and ground state.", "Learned potentials relaxed some other structures of this formula and put them higher, and DFT didn't calculate them, so one may still be lower."]}, "run_times": {"this_property": ["PBEsol single point (33 atoms, 48 k-points): 17 s on 4 vCPUs (AMD EPYC).", "PBEsol single point (33 atoms, 324 k-points): 24 s on 16 vCPUs (AMD EPYC).", "PBEsol relaxation (33 atoms, 147 k-points, 6 steps): 26 s on 16 vCPUs (AMD EPYC).", "PBEsol DFPT electron–phonon coupling with its ground state, Boltzmann resistivity and Eliashberg equations (33 atoms, 72 k-points, 9-point q-mesh, 1,944-point fine k- and q-mesh): 54 min on 60 vCPUs (Intel Xeon).", "Together these used 54 vCPU-hours."]}}